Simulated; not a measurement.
{"formula": "ScO", "space_group": "Fm-3m", "property": "optical response and colour of a metal", "method": {"name": "r²SCAN", "program": "dft", "known_error": "In our tests on 21 metals, its reflectance near 633 nm missed the measured one by 4 percentage points in the median, but by 19 to 28 in copper, TiN and AuAl₂, and in an earlier test by 38 in VN."}, "notes": ["The spectrum is that of independent particles, without local fields or spin–orbit coupling. The free electrons' damping isn't calculated, but taken as 0.1 eV. The transitions between bands are smeared by 0.1 eV, and their lifetimes, which would smooth peaks and dips, are left out.", "A reflectance is a flat surface's at normal incidence, and the colour is that of its mirror reflection in daylight. They and ε are means over polarisations. The film is free-standing and has that mean ε, and the sunlight is AM1.5G. The sphere is far smaller than the wavelength, and a value for a range is a mean over photon energy.", "The lowest plasmon is taken as the first energy at which ε₁ rises through zero with an ε₂ under 2, or under 5 if that zero is sharp. The strongest peak of energy loss can lie far higher."], "values": {"unscreened_plasma_energy_of_free_electrons_eV": 7.74, "lowest_plasmon_eV": 4.16, "interband_onset_eV": null, "width_of_clear_window_above_plasmon_eV": 2.75, "reflectance_percent": {"450 nm": 85, "550 nm": 90, "633 nm": 92, "650 nm": 93}, "permittivity_at_633_nm": {"ε1": -12, "ε2": 1.9}, "interband_ε2": {"0.5 eV": 4.2, "0.75 eV": 3.6, "1 eV": 2.7, "1.25 eV": 2.1, "1.5 eV": 1.6, "2 eV": 1.1, "3 eV": 0.67, "5 eV": 0.11}, "plasmonic_quality_−ε1/ε2_at_633_nm": 6.4, "colour_CIELAB": {"L*": 96, "a*": 0, "b*": 4, "C*": 4}, "sunlight_absorbed_by_an_opaque_piece_percent": 9, "daylight_through_a_10_nm_film_percent": 67, "absorption_of_a_small_sphere_in_water_um2_per_um3": {"400 to 700 nm": 92, "700 to 1350 nm": 1.1}, "mean_interband_ε2_from_800_to_2500_nm": 2.8}, "structure": {"cell": {"a": 4.444}, "sites": [["Sc", "4a", 0, 0, 0], ["O", "4b", 0.5, 0.5, 0.5]], "relaxed_in": "r²SCAN", "starting_structure": "a calculated one from the Alexandria database"}, "ground_state": {"method": "r²SCAN", "program": "dft", "energy_above_hull_meV_per_atom": 98, "magnetic_order": "none"}, "notes_on_the_results": {"notes": ["With the transitions between bands, the lowest plasmon lies at 4.16 eV, where the mean ε₁ rises through zero and ε₂, with the free electrons' part, is 0.43.", "Up to 8 eV, the mean ε₂ of the transitions between bands has a local peak of 4.1 at 0.6 eV. It is already over 1 at 0.3 eV, the lowest energy that is looked at, so no onset is given. But it falls under 1 higher up. Counting only energies below 5 eV, it stays there longest from 2.18 eV, and that stretch ends at 6.91 eV. It stays under 1 from the plasmon up to 6.91 eV, which is a clear window of 2.75 eV.", "Between 0.5 and 5 eV, a small sphere of it in water absorbs with its most prominent peak at 2.94 eV, where its cross-section for each volume is 354 μm² per μm³ and ε is −3.5 + 0.89i. The sphere's plasmon needs ε₁ near −3.5 and a small ε₂."]}, "run_times": {"this_property": ["r²SCAN single point with independent-particle optics (2 atoms, 14×14×14 k-mesh, 23 bands, k·p interpolation between the k-points): 16 s on 4 vCPUs (Intel Xeon)."]}}